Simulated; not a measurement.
{"formula": "K2Co(SO4)2·6H2O", "space_group": "P2_1/c", "property": "electric field gradients and quadrupole couplings", "method": {"name": "r²SCAN+U (U = 2.3 eV on Co)", "program": "dft", "known_error": "In our tests on 74 crystals, none a known magnet or with a U, 83 quadrupole couplings lay typically 10% from the measured ones, but small ones can be far off, and in four salts with nearly degenerate d orbitals Fe's Mössbauer splittings were mostly 1.6 to 3 times too large."}, "notes": ["The gradients are for atoms at rest. Vzz is the tensor's principal value of largest size. A coupling is the size of eQVzz/h, for the isotope's tabulated quadrupole moment Q (Stone, IAEA, INDC(NDS)-0833, 2021). A site's number counts its element's sites in the structure's order.", "The gradients are those of the magnetic state, whose order, uneven filling of the orbitals or slight distortion can give a site a gradient or an asymmetry that the structure's symmetry forbids. Where it makes a site's atoms differ, the largest is given. An NQR line leaves out the hyperfine field of that order, which would split it.", "Our tests had no ²H. Where water or a CH₃, NH₃ or NH₄ group turns, a measured coupling is an average, and can be far smaller.", "The remaining notes are on the crystal's structure and ground state.", "In our tests on oxides, the gap in r²SCAN with a U missed measured ones by 0.5 eV on average, and was about as often too wide as too narrow.", "r²SCAN+U can choose the wrong magnetic order, or give one to a crystal that really has none."], "caution": "Some of these results are doubtful; see the notes after them.", "structure": {"cell": {"a": 6.156, "b": 12.103, "c": 8.994, "beta": 104}, "sites": [["K", "4e", 0.3399, 0.1607, 0.6346], ["Co", "2a", 0, 0, 0], ["H", "4e", -0.0088, 0.1929, 0.8567], ["H", "4e", 0.078, 0.6021, 0.7702], ["H", "4e", 0.0907, 0.1217, 0.2566], ["H", "4e", 0.3201, 0.0833, 0.2254], ["H", "4e", 0.3358, 0.563, 0.3915], ["H", "4e", 0.3346, 0.646, 0.5265], ["S", "4e", 0.2793, 0.6327, 0.0858], ["O", "4e", 0.0283, 0.118, 0.8287], ["O", "4e", 0.0551, 0.6694, 0.102], ["O", "4e", 0.1697, 0.1101, 0.1756], ["O", "4e", 0.2584, 0.5747, 0.9388], ["O", "4e", 0.2971, 0.57, 0.4908], ["O", "4e", 0.3815, 0.5565, 0.2131], ["O", "4e", 0.4289, 0.7301, 0.094]], "relaxed_in": "r²SCAN+U (U = 2.3 eV on Co)", "starting_structure": "a measured one from the Crystallography Open Database"}, "values": {"sites": {"K": {"Vzz_1e21_V_per_m2": -0.62, "asymmetry": 0.81, "isotope": "39K", "quadrupole_coupling_size_MHz": 0.909, "highest_NQR_line_MHz": 0.502}, "Co": {"Vzz_1e21_V_per_m2": 10.5, "asymmetry": 0.44, "Vzz_axis": "at 59° to its shortest bond (to O)", "isotope": "59Co", "quadrupole_coupling_size_MHz": 107, "highest_NQR_line_MHz": 22.4}, "H1": {"Vzz_1e21_V_per_m2": 3.31, "asymmetry": 0.1, "isotope": "2H", "quadrupole_coupling_size_MHz": 0.229, "highest_NQR_line_MHz": 0.178}, "H2": {"Vzz_1e21_V_per_m2": 3.1, "asymmetry": 0.11, "isotope": "2H", "quadrupole_coupling_size_MHz": 0.214, "highest_NQR_line_MHz": 0.166}, "H3": {"Vzz_1e21_V_per_m2": 3.47, "asymmetry": 0.11, "isotope": "2H", "quadrupole_coupling_size_MHz": 0.24, "highest_NQR_line_MHz": 0.187}, "H4": {"Vzz_1e21_V_per_m2": 3.4, "asymmetry": 0.11, "isotope": "2H", "quadrupole_coupling_size_MHz": 0.235, "highest_NQR_line_MHz": 0.183}, "H5": {"Vzz_1e21_V_per_m2": 3.29, "asymmetry": 0.13, "isotope": "2H", "quadrupole_coupling_size_MHz": 0.227, "highest_NQR_line_MHz": 0.178}, "H6": {"Vzz_1e21_V_per_m2": 3.19, "asymmetry": 0.13, "isotope": "2H", "quadrupole_coupling_size_MHz": 0.221, "highest_NQR_line_MHz": 0.173}, "S": {"Vzz_1e21_V_per_m2": -0.77, "asymmetry": 0.5, "isotope": "33S", "quadrupole_coupling_size_MHz": 1.3, "highest_NQR_line_MHz": 0.674}, "O1": {"Vzz_1e21_V_per_m2": -11.9, "asymmetry": 0.82, "isotope": "17O", "quadrupole_coupling_size_MHz": 7.35, "highest_NQR_line_MHz": 2.0}, "O2": {"Vzz_1e21_V_per_m2": 13.6, "asymmetry": 0.08, "isotope": "17O", "quadrupole_coupling_size_MHz": 8.45, "highest_NQR_line_MHz": 2.53}, "O3": {"Vzz_1e21_V_per_m2": -12.7, "asymmetry": 0.82, "isotope": "17O", "quadrupole_coupling_size_MHz": 7.85, "highest_NQR_line_MHz": 2.14}, "O4": {"Vzz_1e21_V_per_m2": 13.4, "asymmetry": 0.06, "isotope": "17O", "quadrupole_coupling_size_MHz": 8.28, "highest_NQR_line_MHz": 2.48}, "O5": {"Vzz_1e21_V_per_m2": -13.0, "asymmetry": 0.67, "isotope": "17O", "quadrupole_coupling_size_MHz": 8.04, "highest_NQR_line_MHz": 2.25}, "O6": {"Vzz_1e21_V_per_m2": 13.5, "asymmetry": 0.08, "isotope": "17O", "quadrupole_coupling_size_MHz": 8.35, "highest_NQR_line_MHz": 2.5}, "O7": {"Vzz_1e21_V_per_m2": 13.4, "asymmetry": 0.08, "isotope": "17O", "quadrupole_coupling_size_MHz": 8.3, "highest_NQR_line_MHz": 2.49}}}, "ground_state": {"method": "r²SCAN+U", "program": "dft", "energy_above_hull_meV_per_atom": 0, "magnetic_order": "ferromagnetic", "kind_of_order_is_decided_in_this_method": false}, "notes_on_the_results": {"notes": ["By Löwdin's projections, Co's d orbitals hold 7.21 electrons, and dxy + dx²−y² − (dxz + dyz)/2 − dz² is +0.37, with z along the axis of Vzz. These counts move charge from anions to cations, so they compare only between sites with like neighbours, and to about 0.03 electron. A positive imbalance makes Vzz more positive, but uneven p orbitals, which aren't counted, often outweigh it.", "Where the asymmetry is near 1, Vzz's sign and axis say little.", "The remaining notes are on the crystal's structure and ground state.", "The magnetic order is undecided, since the lowest states are too close to rank with confidence.", "The electrons with a U may settle in several states, and this is the lowest that a search found in this cell."]}, "run_times": {"this_property": ["r²SCAN+U single point with electric field gradients (62 atoms, 60 k-points, spin-polarised): 82 s on 16 vCPUs (AMD EPYC).", "r²SCAN+U single point (62 atoms, 60 k-points, spin-polarised): 2.3 min on 16 vCPUs (AMD EPYC).", "Together these used 58 vCPU-minutes."]}}